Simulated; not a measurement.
{"formula": "Ba2HfIrO6", "space_group": "R-3m", "property": "Mössbauer parameters", "of": {"nucleus": "193Ir"}, "method": {"name": "r²SCAN", "program": "our DFT code", "known_error": "In our tests its isomer shifts missed 7 measured ones by 0.12 mm/s on average, of a range of 2.5, but none was in an alloy."}, "notes": ["The parameters are for atoms at rest. They are calculated with harder PAW data than usual. Velocities are for the γ ray of 73 keV. The splitting has the sign of eQVzz, for the ground level's tabulated quadrupole moment Q of +751 mb (Stone, IAEA, INDC(NDS)-0833, 2021). A site's number counts its element's sites in the structure's order.", "The hyperfine field rests on the calculated magnetic order, leaves out its orbital and dipolar parts, which can be as large, and isn't given as a value. It has hardly been tested at this nucleus, and may be several times off.", "The isomer shift is against Ir metal, from the density at the nucleus by a straight line that is fitted to the measured shifts of 7 sites. So few sites make the known error itself unsure, and five of them are complex ions, which we calculated in salts of our own choice. We have compared this nucleus's splitting with measurement in only one oxide, where they agreed.", "Spin–orbit coupling is left out, which can move the gradients at and beside Hf and Ir. In our tests it moved some heavy elements' by next to nothing, and Bi's in Bi₂Se₃ by over half.", "The gradients are those of the magnetic state, whose order, uneven filling of the orbitals or slight distortion can give a site a gradient or an asymmetry that the structure's symmetry forbids.", "In our repeats, our DFT code's and VASP's largest splittings of this nucleus differed by over a quarter in 8 of 34 crystals.", "The gradient at Ir depends on how its open d shell is filled, which spin–orbit coupling, left out here, can change. In our tests on four salts of Fe with nearly degenerate d orbitals, the splittings were mostly 1.6 to 3 times too large.", "The remaining notes are on the crystal's structure and ground state.", "Without a U, r²SCAN can turn an insulating oxide or halide with moments into a metal.", "The magnetic orders were compared without spin–orbit coupling, which is strong on Ir, and can change which is lowest.", "r²SCAN can give a metal moments that are too large, or that the real one lacks, and can choose the wrong order."], "caution": "The crystal's structure or ground state is in some doubt; see the notes after the results.", "structure": {"cell": {"a": 5.873, "c": 29.062}, "sites": [["Ba", "6c", 0, 0, 0.1329], ["Ba", "6c", 0, 0, 0.2838], ["Hf", "6c", 0, 0, 0.407], ["Ir", "3a", 0, 0, 0], ["Ir", "3b", 0, 0, 0.5], ["O", "18h", 0.1564, 0.8436, 0.4569], ["O", "18h", 0.1625, 0.8375, 0.0388]], "relaxed_in": "r²SCAN", "starting_structure": "a calculated one from the Alexandria database"}, "values": {"sites": {"Ir1": {"isomer_shift_mm_per_s": -1.14, "contact_hyperfine_field_T": null}, "Ir2": {"isomer_shift_mm_per_s": -0.73, "contact_hyperfine_field_T": null}}, "mean_isomer_shift_mm_per_s": -0.93}, "ground_state": {"method": "r²SCAN", "program": "our DFT code", "energy_above_hull_meV_per_atom": 69, "magnetic_order": "ferromagnetic"}, "notes_on_the_results": {"notes": ["At Ir1 the calculation gives a contact hyperfine field of −32.5 T, counted as positive along the crystal's net spin moment.", "At Ir2 the calculation gives a contact hyperfine field of −23.1 T, counted as positive along the crystal's net spin moment.", "By Löwdin's projections, Ir1's d orbitals hold 6.98 electrons, and dxy + dx²−y² − (dxz + dyz)/2 − dz² is +0.04, with z along the axis of Vzz; Ir2's d orbitals hold 7.08 electrons, and dxy + dx²−y² − (dxz + dyz)/2 − dz² is −0.07, with z along the axis of Vzz. These counts move charge from anions to cations, so they compare only between sites with like neighbours, and to about 0.03 electron. A positive imbalance makes Vzz more positive, but uneven p orbitals, which aren't counted, often outweigh it.", "The remaining notes are on the crystal's structure and ground state.", "The Ir ions lie on a symmetry axis and, by a rough count from the net moment, may have their d level partly filled. Uniform strains that split it led to no clearly lower state, but no run started from a Jahn–Teller distortion that alternates from ion to ion. So r²SCAN could have missed a gap that needs such a distortion, or an order of the orbitals or charges.", "Spin–orbit coupling takes the ground state's density of states at the Fermi level from 0.34 to 0.26 per eV per atom."]}, "run_times": {"this_property": ["Our DFT code, r²SCAN single point with electric field gradients, 2 runs (20 atoms, spin-polarised, 800 eV cutoff): 2.7 min (338 k-points) and 3.0 min (864 k-points) on 16 vCPUs (Intel Xeon).", "Our DFT code, r²SCAN single point (20 atoms, 392 k-points, spin-polarised): 49 s on 16 vCPUs (Intel Xeon).", "Together these used 1.7 vCPU-hours."]}}